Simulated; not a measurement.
{"formula": "ScAl3C3", "space_group": "P6_3/mmc", "property": "Bader charges", "method": {"name": "r²SCAN, with Bader's analysis of the density", "program": "our DFT code", "known_error": "In our tests on over 100 crystals, our DFT code's and VASP's mean charges of an element differed by 0.01 e in the median, and by about 0.3 e at most, in perchlorates, where our DFT code's match a calculation with all the electrons."}, "notes": ["Sites are numbered by element in the order of the structure's list, and are given only where an element's atoms differ by 0.05 e or more.", "A Bader charge is not an oxidation state: in a salt it's usually smaller, and in an alloy it also counts how the atoms share the space.", "Our own script averages the atoms' charges, and gives any maximum of the density on a bond between two like atoms of a non-metal or metalloid to those atoms.", "The remaining notes are on the crystal's structure and ground state.", "In an intermetallic compound, boride, carbide or silicide of a transition metal, the gap in r²SCAN can be too wide as well as too narrow."], "structure": {"cell": {"a": 3.346, "c": 16.722}, "sites": [["Sc", "2a", 0, 0, 0], ["Al", "2c", "1/3", "2/3", 0.25], ["Al", "4f", "1/3", "2/3", 0.6295], ["C", "2d", "1/3", "2/3", 0.75], ["C", "4f", "1/3", "2/3", 0.0869]], "relaxed_in": "r²SCAN", "starting_structure": "a measured one from the Crystallography Open Database"}, "values": {"mean_charges_e": {"Sc": 1.78, "Al": 2.36, "C": -2.96}, "charges_of_unlike_sites_e": {"C1": -3.24, "C2": -2.81}, "mean_basin_volumes_Å3": {"Sc": 9.3, "Al": 4.3, "C": 19.6}}, "ground_state": {"method": "r²SCAN", "program": "our DFT code", "energy_above_hull_meV_per_atom": 0, "magnetic_order": "none"}, "run_times": {"this_property": ["Our DFT code, r²SCAN single point with Bader charges (14 atoms, 363 k-points): 15 s on 4 vCPUs (Intel Xeon)."]}}